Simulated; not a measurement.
{"material": "amorphous SiO₂/largely crystalline HfO₂ with an oxide layer of 75% Zr and 25% B", "family": "dipole layers between amorphous silica and largely crystalline hafnia", "design": {"dopant": "B", "codopant": "Zr", "share": 75}, "added_cations_1e14_per_cm2": {"B": 1.81, "Zr": 5.44}, "method": "Learned potentials made this structure. NEP89 quenched the two films, and PET-MAD relaxed them, and then, with every mass set to 25 u, melted the middle of the stack at 5000 K, held it at 3200 K for 4.5 ps, cooled it to 1400 K in 9 ps and then to 100 K, and relaxed it. r²SCAN at 500 eV (PAW, Γ point, dipole correction) then relaxed it for up to 12 steps, towards 0.12 eV/Å. Atoms tagged 0 stayed where the potentials put them, and those tagged 2 moved as one body. The undoped stacks' and crystalline oxides' values were calculated beforehand in the DFT code, with the same PAW files. A threshold shift is the vacuum step of a blank, which is the same stack with a layer of HfO₂, less this stack's.", "check_against_measurements": "This method missed its check: for six elements, differences between mean shifts were 0.32 V off, where 0.25 was allowed and predicting no change gives 0.44. That supports a large change's direction, and not its size. The other quantities are unchecked. No measured shift was compared for B. No measured shift was compared for Zr.", "limits": "There is no silicon channel, gate metal or fixed charge, and the layer was put at the interface by hand. The potentials have no explicit long-range electrostatics. PET-MAD's energies favour large dipoles more than r²SCAN's do, so it probably exaggerates differences between layers. The slab's free faces can set its gap. The melt's height is fixed by an assumed volume for each oxide, which the added thickness mostly repeats.", "note": "This is one small glass. Its step scatters from glass to glass by 0.6 to 1.2 V, depending on the layer, so only the mean of many is a prediction. A state's shares are as the DFT code divides it among the atoms, and another division would give other shares.", "zero_of_the_shifts": "The blank only adds HfO₂ to HfO₂, which should shift nothing, yet its vacuum step lies 0.26 ± 0.05 V from that of the stack with no layer, for an unknown cause. So the zero of these shifts is unsure by about that much, and those from the blank were mostly more negative than the measured ones. This layer's mean shift is negative from the blank and positive from the stack with no layer, so the calculation doesn't show which way it moves a threshold.", "threshold_shift_of_all_cells_V": {"mean": -0.106, "standard_error": 0.074, "cells": 128, "mean_from_the_stack_with_no_layer": 0.158}, "r2SCAN": {"vacuum_step_hafnia_less_silica_eV": -1.593, "slab_gap_eV": 4.329, "highest_filled_state_shares": {"O": 0.95, "Si": 0.03, "Hf": 0.01, "Zr": 0.01, "B": 0.0}, "lowest_empty_state_shares": {"O": 0.33, "Si": 0.01, "Hf": 0.06, "Zr": 0.59, "B": 0.01}, "threshold_shift_V": 0.176, "largest_force_left_eV_per_angstrom": 0.085, "dopants": {"B": {"effective_coordination_number": 2.96, "oxygen_bond_angstrom": 1.372, "share_of_its_oxygens_on_Si": 0.5, "share_of_its_oxygens_on_Hf": 0.33}, "Zr": {"effective_coordination_number": 5.12, "oxygen_bond_angstrom": 2.075, "share_of_its_oxygens_on_Si": 0.44, "share_of_its_oxygens_on_Hf": 0.52}}, "Si_O_Si_bridges": 39, "oxygens_on_one_Si": 18, "O_O_bonds": 0}, "structure_from_the_learned_potentials": {"cell_angstrom": [10.5, 10.5, 29.0], "elements": "O O O O O O Si O O O O O Si Si O O Si O O Si O O Si Si O O O Si O Si Si O O O O O Si O O O Si O O Si Si Si O Si Si Si Si Si O O Si Si O O O O O Si O O Si O O O O O O O Hf O Hf Hf O Hf Hf Hf O Hf O O O O O O O Hf Hf O Hf Hf O O O O Hf O O O Hf O O O O Hf O O O O O Hf O O O Hf Hf Hf O Hf O O O Hf Hf O O O O O O O O O O Hf Hf O O O Hf O Zr Zr O B Zr Zr O Zr O O O O O O O O Zr O O O B O O", "tags": "11011101000011110100001111110101011001101010001011111001111110011000000121112121222212212121211121221121211211122111211112222122112212222121112211111111111111111111111", "positions_angstrom": [[8.499, 4.485, 10.846], [2.082, 0.078, 12.997], [5.738, 10.232, 6.257], [1.569, 5.141, 14.414], [9.356, 5.353, 13.263], [4.496, 1.514, 10.555], [6.43, 6.566, 7.485], [9.619, 6.852, 11.044], [1.25, 0.537, 7.37], [0.655, 1.933, 5.25], [3.642, 8.702, 6.695], [6.142, 5.999, 9.007], [4.597, 5.118, 12.54], [5.148, 6.862, 9.968], [2.653, 10.166, 10.261], [7.732, 0.455, 13.72], [0.728, 7.141, 7.886], [2.275, 2.011, 9.329], [9.621, 7.134, 5.339], [8.644, 1.46, 8.224], [10.139, 5.967, 7.643], [3.02, 0.403, 5.577], [2.061, 6.418, 13.519], [4.581, 1.483, 14.731], [3.586, 8.688, 12.19], [10.073, 1.295, 9.04], [7.358, 6.535, 12.073], [8.69, 1.793, 13.596], [0.461, 9.756, 5.144], [6.655, 7.976, 12.057], [0.999, 1.764, 8.406], [1.453, 6.338, 12.02], [2.16, 6.698, 7.234], [1.072, 7.294, 9.458], [7.723, 9.183, 12.171], [4.944, 6.432, 6.771], [1.363, 0.512, 5.753], [7.855, 2.379, 9.341], [5.765, 7.96, 13.419], [7.773, 0.113, 7.998], [3.429, 0.878, 9.545], [8.379, 9.39, 5.828], [6.348, 3.062, 11.379], [7.14, 9.61, 6.885], [4.124, 10.233, 6.634], [3.674, 7.267, 7.406], [3.955, 3.673, 12.169], [10.28, 2.947, 6.234], [0.643, 7.322, 11.005], [8.909, 8.336, 15.478], [2.35, 9.581, 11.727], [7.871, 2.991, 10.859], [8.698, 2.182, 12.012], [0.056, 8.493, 7.29], [9.87, 8.713, 5.838], [4.938, 2.421, 11.818], [0.892, 8.82, 11.588], [7.521, 7.587, 15.405], [3.646, 6.111, 13.431], [10.421, 0.015, 18.665], [3.302, 2.459, 15.074], [9.252, 5.818, 6.287], [8.962, 2.128, 6.772], [5.893, 8.138, 10.645], [8.735, 5.747, 11.826], [9.746, 4.379, 5.643], [3.961, 7.389, 9.001], [6.796, 8.162, 7.548], [7.65, 5.815, 6.692], [4.055, 0.388, 8.128], [0.745, 3.134, 7.55], [1.971, 7.917, 14.21], [5.178, 6.658, 22.326], [6.722, 9.572, 18.061], [5.13, 0.224, 18.522], [8.683, 5.854, 18.344], [5.178, 2.774, 23.799], [6.849, 8.2, 19.693], [3.428, 4.07, 23.429], [1.894, 0.261, 18.079], [1.678, 2.775, 23.801], [6.929, 9.322, 23.426], [10.428, 0.292, 22.04], [6.928, 2.821, 21.844], [8.999, 9.551, 16.529], [5.18, 8.027, 23.797], [5.178, 10.467, 23.851], [0.226, 3.178, 15.634], [3.426, 2.82, 21.844], [3.982, 8.64, 14.189], [3.428, 9.321, 23.426], [5.144, 9.41, 20.052], [6.926, 4.071, 23.429], [0.088, 2.743, 19.719], [1.424, 10.422, 16.153], [7.369, 4.218, 18.515], [3.428, 0.293, 22.037], [4.274, 10.409, 15.008], [8.676, 6.657, 22.327], [10.432, 8.071, 21.84], [3.588, 9.512, 18.02], [8.495, 6.828, 20.193], [10.428, 9.318, 23.428], [1.747, 1.579, 20.138], [3.429, 5.543, 22.04], [10.007, 4.526, 19.061], [5.16, 1.59, 20.168], [1.678, 6.657, 22.324], [8.696, 1.898, 20.09], [5.779, 1.999, 15.702], [6.799, 1.638, 18.105], [8.678, 8.026, 23.798], [8.678, 10.468, 23.856], [6.821, 2.835, 19.77], [0.936, 2.372, 17.672], [0.975, 5.289, 16.819], [10.429, 2.818, 21.847], [8.481, 0.182, 18.085], [10.438, 8.572, 19.779], [3.385, 2.937, 19.627], [8.544, 9.412, 19.773], [5.179, 1.408, 22.326], [3.429, 8.07, 21.842], [1.678, 5.216, 23.852], [5.178, 5.217, 23.853], [5.102, 5.588, 18.341], [1.678, 1.407, 22.328], [8.679, 2.776, 23.802], [5.086, 4.104, 19.709], [5.742, 4.817, 16.496], [8.674, 5.216, 23.855], [6.927, 5.543, 22.039], [1.649, 6.995, 20.257], [6.932, 8.071, 21.841], [1.678, 8.025, 23.796], [6.93, 0.295, 22.039], [1.679, 10.466, 23.854], [3.448, 8.211, 19.7], [10.427, 4.071, 23.431], [3.525, 1.558, 18.136], [5.189, 6.849, 20.161], [1.755, 4.095, 19.979], [8.68, 1.408, 22.33], [10.426, 5.543, 22.041], [7.201, 3.196, 16.401], [2.216, 3.778, 16.066], [3.213, 4.228, 17.829], [10.372, 2.5, 16.758], [1.526, 5.66, 18.675], [10.032, 5.272, 15.124], [1.787, 9.406, 19.697], [0.739, 10.105, 14.366], [9.119, 2.079, 17.109], [4.539, 7.391, 15.674], [5.02, 1.545, 13.162], [10.346, 7.168, 18.366], [10.083, 7.248, 15.518], [8.498, 5.011, 16.401], [9.241, 9.112, 14.0], [5.836, 4.993, 13.562], [6.025, 6.34, 15.064], [10.152, 1.183, 13.979], [8.153, 2.931, 14.611], [3.38, 6.694, 18.342], [8.198, 9.773, 13.282], [6.805, 6.804, 18.163], [4.714, 5.854, 11.119]]}, "structure_after_r2SCAN": {"cell_angstrom": [10.5, 10.5, 29.0], "elements": "O O O O O O Si O O O O O Si Si O O Si O O Si O O Si Si O O O Si O Si Si O O O O O Si O O O Si O O Si Si Si O Si Si Si Si Si O O Si Si O O O O O Si O O Si O O O O O O O Hf O Hf Hf O Hf Hf Hf O Hf O O O O O O O Hf Hf O Hf Hf O O O O Hf O O O Hf O O O O Hf O O O O O Hf O O O Hf Hf Hf O Hf O O O Hf Hf O O O O O O O O O O Hf Hf O O O Hf O Zr Zr O B Zr Zr O Zr O O O O O O O O Zr O O O B O O", "tags": "11011101000011110100001111110101011001101010001011111001111110011000000121112121222212212121211121221121211211122111211112222122112212222121112211111111111111111111111", "positions_angstrom": [[8.305, 4.504, 10.722], [2.262, -0.28, 13.139], [5.738, 10.232, 6.257], [1.421, 4.905, 14.287], [9.356, 5.171, 13.045], [4.572, 1.443, 10.433], [6.43, 6.566, 7.485], [9.54, 6.834, 10.949], [1.25, 0.537, 7.37], [0.655, 1.933, 5.25], [3.642, 8.702, 6.695], [6.142, 5.999, 9.007], [4.54, 4.954, 12.452], [5.107, 6.802, 9.966], [2.657, 10.14, 10.324], [7.764, 0.507, 13.69], [0.728, 7.141, 7.886], [2.26, 1.964, 9.357], [9.621, 7.134, 5.339], [8.644, 1.46, 8.224], [10.139, 5.967, 7.643], [3.02, 0.403, 5.577], [1.954, 6.214, 13.451], [4.539, 1.288, 14.614], [3.488, 8.346, 12.082], [10.069, 1.304, 9.037], [7.347, 6.565, 12.137], [8.826, 1.741, 13.457], [0.461, 9.756, 5.144], [6.546, 7.949, 12.081], [0.999, 1.764, 8.406], [1.365, 6.222, 11.941], [2.16, 6.698, 7.234], [1.067, 7.31, 9.454], [7.484, 9.258, 12.176], [4.944, 6.432, 6.771], [1.363, 0.512, 5.753], [7.818, 2.366, 9.305], [5.615, 7.885, 13.407], [7.773, 0.113, 7.998], [3.413, 0.827, 9.538], [8.379, 9.39, 5.828], [6.401, 2.852, 11.49], [7.14, 9.61, 6.885], [4.124, 10.233, 6.634], [3.674, 7.267, 7.406], [3.959, 3.487, 12.096], [10.28, 2.947, 6.234], [0.576, 7.265, 10.978], [8.756, 8.018, 15.332], [2.361, 9.392, 11.709], [7.864, 2.95, 10.822], [8.839, 2.191, 11.891], [0.056, 8.493, 7.29], [9.87, 8.713, 5.838], [4.948, 2.239, 11.77], [0.828, 8.758, 11.617], [7.335, 7.332, 15.336], [3.536, 5.844, 13.391], [10.185, -0.36, 18.538], [3.264, 2.25, 14.96], [9.252, 5.818, 6.287], [8.962, 2.128, 6.772], [5.827, 8.071, 10.654], [8.648, 5.724, 11.719], [9.746, 4.379, 5.643], [3.961, 7.389, 9.001], [6.796, 8.162, 7.548], [7.65, 5.815, 6.692], [4.055, 0.388, 8.128], [0.745, 3.134, 7.55], [1.849, 7.693, 14.157], [4.937, 6.286, 22.165], [6.506, 9.23, 17.907], [4.891, -0.143, 18.329], [8.478, 5.543, 18.215], [4.936, 2.402, 23.638], [6.613, 7.866, 19.541], [3.187, 3.698, 23.268], [1.653, -0.078, 17.993], [1.437, 2.402, 23.64], [6.688, 8.949, 23.266], [10.187, -0.081, 21.88], [6.687, 2.448, 21.684], [8.847, 9.177, 16.447], [4.939, 7.654, 23.636], [4.937, 10.094, 23.69], [0.198, 2.791, 15.522], [3.185, 2.447, 21.683], [3.829, 8.571, 14.126], [3.187, 8.948, 23.266], [4.906, 9.048, 19.877], [6.685, 3.698, 23.268], [-0.139, 2.409, 19.573], [1.214, 10.1, 16.04], [7.186, 3.861, 18.349], [3.187, -0.08, 21.876], [4.331, 10.256, 15.099], [8.435, 6.284, 22.166], [10.19, 7.699, 21.679], [3.326, 9.16, 17.886], [8.296, 6.501, 20.049], [10.187, 8.946, 23.267], [1.519, 1.218, 19.989], [3.188, 5.171, 21.879], [9.788, 4.19, 18.913], [4.938, 1.213, 20.002], [1.436, 6.284, 22.164], [8.462, 1.538, 19.91], [5.817, 1.934, 15.37], [6.561, 1.308, 17.9], [8.437, 7.653, 23.637], [8.436, 10.095, 23.695], [6.587, 2.456, 19.585], [0.711, 1.976, 17.619], [0.738, 4.926, 16.667], [10.188, 2.446, 21.686], [8.261, -0.159, 17.932], [10.191, 8.216, 19.629], [3.161, 2.579, 19.474], [8.3, 9.073, 19.63], [4.938, 1.035, 22.165], [3.188, 7.697, 21.681], [1.437, 4.844, 23.691], [4.936, 4.844, 23.692], [4.868, 5.244, 18.21], [1.437, 1.034, 22.167], [8.438, 2.403, 23.64], [4.877, 3.728, 19.535], [5.538, 4.603, 16.355], [8.433, 4.844, 23.694], [6.686, 5.17, 21.878], [1.405, 6.624, 20.097], [6.69, 7.699, 21.68], [1.436, 7.652, 23.635], [6.689, -0.078, 21.878], [1.438, 10.094, 23.693], [3.201, 7.857, 19.545], [10.186, 3.698, 23.27], [3.302, 1.215, 17.987], [4.945, 6.486, 20.012], [1.532, 3.737, 19.826], [8.439, 1.036, 22.169], [10.185, 5.17, 21.88], [7.147, 3.007, 16.275], [2.106, 3.553, 15.876], [3.004, 3.9, 17.694], [10.242, 2.133, 16.628], [1.292, 5.302, 18.515], [9.828, 4.859, 14.919], [1.548, 9.05, 19.599], [0.636, 9.776, 14.242], [8.951, 1.746, 16.904], [4.302, 7.278, 15.573], [4.859, 1.226, 13.016], [10.128, 6.835, 18.189], [9.889, 6.898, 15.245], [8.322, 4.802, 16.275], [9.047, 8.96, 13.932], [5.803, 4.876, 13.442], [5.78, 6.186, 14.987], [10.229, 0.95, 13.73], [8.377, 2.941, 14.477], [3.148, 6.353, 18.18], [8.075, 9.765, 13.267], [6.584, 6.464, 18.046], [4.648, 5.732, 11.055]]}, "run_times": ["melt and quench of 2 cells with the learned potential PET-MAD, 64 runs (167 atoms): 2,121 to 6,222 s each on 4 vCPUs (AMD EPYC, Intel Xeon).", "r²SCAN relaxation, 128 runs (167 atoms): 126 to 1,137 s each on 16 vCPUs (AMD EPYC, Intel Xeon).", "HSE06 single point, 4 runs (167 atoms): 639 to 1,405 s each on 16 vCPUs (AMD EPYC, Intel Xeon)."]}